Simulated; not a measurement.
{"formula": "Sr2YTaO6", "space_group": "I4/m", "property": "band gap", "method": {"name": "HSE06, without phonons or spin–orbit coupling, but for the values that name the coupling", "program": "dft"}, "notes": ["HSE06's band edges were sought on its k-mesh, at points where the ground state's bands lie at or near their edges, and where its own levels pointed to a narrower gap. So a place that symmetry doesn't fix is usually taken from those bands, and is only rough.", "The change that spin–orbit coupling makes to the gap is from HSE06 made self-consistent with it.", "Coordinates of k are in the reciprocal axes of the conventional cell.", "The remaining notes are on the crystal's structure and ground state.", "A real form can lie above another if it is made at high pressure or temperature. DFT can also misrank two forms, as r²SCAN puts rutile above anatase, and hcp Co above bcc."], "structure": {"cell": {"a": 5.795, "c": 8.411}, "sites": [["Sr", "4d", 0, 0.5, 0.25], ["Y", "2a", 0, 0, 0], ["Ta", "2b", 0, 0, 0.5], ["O", "4e", 0, 0, 0.2633], ["O", "8h", 0.2029, 0.3278, 0]], "relaxed_in": "r²SCAN", "starting_structure": "a calculated one from the Materials Project"}, "values": {"band_gap_eV": 5.46, "gap_type": "indirect", "valence_top_at": "zone-boundary point k = (0.5, 0.5, 0)", "conduction_bottom_at": "Γ", "least_direct_gap_eV": 5.52, "least_direct_gap_at": "near k = (0.23, 0.25, 0)", "band_gap_with_spin_orbit_eV": 5.39, "least_direct_gap_with_spin_orbit_eV": 5.44}, "measured": ["Measured on Sr2YTaO6 (P21/c): band gap 4.7 eV (powder, diffuse reflectance).", "Measured on Sr2YTaO6 (P21/c): optical gap 4.7 eV (at room temperature, from the onset of optical absorption)."], "ground_state": {"method": "r²SCAN", "program": "dft", "energy_above_hull_meV_per_atom": 16, "band_gap_eV": 4.44, "band_gap_with_spin_orbit_eV": 4.36, "magnetic_order": "none"}, "notes_on_the_results": {"notes": ["The remaining notes are on the crystal's structure and ground state.", "The crystal lies 16 meV per atom above another structure of this formula, a measured one (COD 2100266) in space group P2_1/c."], "on_the_method": {"known_error": "In our tests on 35 oxides of early transition metals to which it gave over 4 eV, HSE06's gap was always wider than the measured one, mostly an edge of absorption, by 1.0 eV on average."}}, "run_times": {"this_property": ["HSE06 single point with band energies, 2 runs (10 atoms, bands at 3 k-points): 11 s (3×3×3 k-mesh) and 14 s (4×4×4 k-mesh) on 16 vCPUs (Intel Xeon).", "HSE06+SOC single point with band energies (10 atoms, 3×3×3 k-mesh, bands at 3 k-points): 46 s on 16 vCPUs (AMD EPYC).", "Together these used 19 vCPU-minutes."]}}